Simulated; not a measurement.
{"formula": "Ni(PF6)2", "space_group": "P-1", "property": "band gap and magnetic moments under pressure", "method": {"name": "r²SCAN+U+rVV10 (U = 2.4 eV on Ni), from cells of slightly less and more volume with the shape and atoms relaxed, at 0 K", "program": "dft", "known_error": "In our tests of r²SCAN on nine mostly stiff crystals without moments, the gap's dE/d ln V was on average 1.0 eV from the measured one and its dE/dP 7 meV per GPa, though a soft crystal's error per GPa can be many times that, and those tests say nothing of a magnet's slopes."}, "notes": ["Its molecules, chains or layers are only weakly bound to one another, so the modulus, and any slope per GPa, is rough.", "The remaining notes are on the crystal's structure and ground state.", "In our tests on five chlorides and bromides, the gap in r²SCAN with a U was up to 1.5 eV too narrow. We have tested no fluoride, whose gap may be several eV too narrow.", "r²SCAN+U+rVV10 can choose the wrong magnetic order, or give one to a crystal that really has none."], "caution": "The crystal's structure or ground state is in some doubt; see the notes after the results.", "values": {"gap_slope_with_pressure_meV_per_GPa": 38.0, "gap_slope_with_log_volume_eV": -1.14, "least_direct_gap_slope_with_log_volume_eV": -1.07, "log_moment_slope_with_log_volume": -0.01, "hydrostatic_bulk_modulus_GPa": 29.9}, "structure": {"cell": {"a": 4.675, "b": 5.018, "c": 8.135, "alpha": 74.59, "beta": 89.91, "gamma": 62.23}, "sites": [["Ni", "1a", 0, 0, 0], ["P", "2i", 0.2583, 0.5056, 0.7413], ["F", "2i", 0.0077, 0.2834, 0.4186], ["F", "2i", 0.0104, 0.7149, 0.8636], ["F", "2i", 0.0817, 0.2761, 0.7972], ["F", "2i", 0.4258, 0.7177, 0.7156], ["F", "2i", 0.4863, 0.7272, 0.0691], ["F", "2i", 0.4998, 0.7264, 0.3511]], "relaxed_in": "r²SCAN+U+rVV10 (U = 2.4 eV on Ni)", "starting_structure": "a guess, made by putting other elements into a known structure and scaling its cell"}, "ground_state": {"method": "r²SCAN+U+rVV10", "program": "dft", "energy_above_hull_meV_per_atom": 21, "band_gap_eV": 5.13, "magnetic_order": "ferromagnetic", "kind_of_order_is_decided_in_this_method": false}, "notes_on_the_results": {"notes": ["With 2% less and more volume (steps of 0.02 in ln V), and the shape and atoms relaxed, in the same magnetic order, the pressure changes by +0.66 and −0.54 GPa, which is a bulk modulus of 29.9 GPa. Each 1% of volume changes a by 0.32%, b by 0.17% and c by 0.51%, and the angles too.", "The r²SCAN+U+rVV10 gap changes by +22 meV when squeezed and by −24 meV when stretched, so dE/d ln V is −1.14 eV and dE/dP is 38.0 meV per GPa.", "The least direct gap changes by +22 meV when squeezed and by −21 meV when stretched, so its dE/d ln V is −1.07 eV and its dE/dP is 35.9 meV per GPa.", "The integral of the spin density's size, which is 0.14 μB per atom, changes by +0.02% when squeezed and by −0.02% when stretched, so d ln m/d ln V is −0.01. The net moment doesn't change.", "The remaining notes are on the crystal's structure and ground state.", "The magnetic order is undecided, since the lowest states are too close to rank with confidence.", "The gap depends on the order: in r²SCAN+U+rVV10 and on the same k-points, another state, with opposed spins and no net moment, has a gap that is 0.08 eV wider."]}, "run_times": {"this_property": ["r²SCAN+U+rVV10 relaxation in a fixed cell, 11 runs (15 atoms, 256 k-points, spin-polarised): from 16 s (1 step) to 78 s (5 steps) on 16 vCPUs (AMD EPYC), summing to 9.2 min.", "r²SCAN+U+rVV10 single point with band energies, 3 runs (15 atoms, 256 k-points, spin-polarised): from 21 s to 28 s (both of those: bands at 88 k-points) on 16 vCPUs (AMD EPYC), summing to 72 s.", "Together these used 2.8 vCPU-hours."]}}